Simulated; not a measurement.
{"formula": "ZrIr2Zn", "space_group": "P4/mmm", "property": "orbital make-up of the electronic states", "method": {"name": "r²SCAN, with Löwdin's projections of the states", "program": "our DFT code", "known_error": "In our tests on 61 crystals, our DFT code and VASP agreed within 0.05 eV on a centre and 1 point on a share nine times in ten, but another choice of orbitals often changes a share by 10 to 60% of itself, and typically moves a centre by 0.1 eV, or by 0.3 for an early metal's d and 0.7 for a metal's p."}, "notes": ["Our DFT code projects the states on free atoms' orbitals, made orthogonal by Löwdin's method, and our own script averages over energy, so counts and shares are approximate.", "A shell's centre is the mean energy of the middle 80% of its filled states, over all its element's atoms, and its marks are the means around their 10% and 90% points. Its count includes its share of the bonds, so a formally empty shell has one too.", "In our tests against measurement (in arXiv:1505.05245 and arXiv:2007.11150), r²SCAN put the d states of Zn and Cd 1.6 to 3.2 eV too high.", "Energies are from the Fermi level, and states are counted down to −12 eV, or −17 for Zr 4d and Zn 3d. A shell may have gaps between its marks, so its centre is a mean and needn't be a level. Weight in a distant band can pull a mark far out, and the centre too.", "Densities of states are of both spins, and are converged to about 5%, except beside narrow peaks and in dips. Those at the Fermi level are averaged over about 0.1 eV, so beside a steep edge they take in its tail.", "The rest of the states lies in shells that aren't named, such as most elements' outer s, or in no orbital, as between the atoms. Most metals' empty p shells aren't projected on, so their neighbours' counts and shares take in part of that weight.", "These states are calculated without spin–orbit coupling, which would split Ir 5d."], "values": {"filled_shells": {"Zr 4d": {"electrons_per_atom": 3.1, "centre_eV": -3.72, "lower_mark_eV": -6.2, "upper_mark_eV": -1.3}, "Ir 5d": {"electrons_per_atom": 8.2, "centre_eV": -3.06, "lower_mark_eV": -5.2, "upper_mark_eV": -1.2}, "Zn 3d": {"electrons_per_atom": 9.9, "centre_eV": -7.48, "lower_mark_eV": -7.7, "upper_mark_eV": -6.7}}, "states_at_the_fermi_level_per_eV_per_atom": 0.21, "mean_states_per_eV_per_atom_in_ranges_from_the_fermi_level": {"−1.5 to 0 eV": 0.61, "−0.3 to 0 eV": 0.18, "0 to 0.3 eV": 0.24, "0 to 1.5 eV": 0.35}, "shares_at_the_fermi_level_percent": {"Ir 5d": 36, "Zr 4d": 24, "Zn 3d": 2, "the rest": 39}, "states_at_the_fermi_level_per_eV_per_atom_of_its_element": {"Zr 4d": 0.2, "Ir 5d": 0.15, "Zn 3d": 0.013}}, "structure": {"cell": {"a": 4.179, "c": 3.551}, "sites": [["Zr", "1a", 0, 0, 0], ["Ir", "2e", 0, 0.5, 0.5], ["Zn", "1c", 0.5, 0.5, 0]], "relaxed_in": "r²SCAN", "starting_structure": "a calculated one from the Open Quantum Materials Database"}, "ground_state": {"method": "r²SCAN", "program": "our DFT code", "energy_above_hull_meV_per_atom": 0, "magnetic_order": "none"}, "notes_on_the_results": {"notes": ["Within 1.5 eV of the Fermi level the density of states, per eV and atom and averaged over about 0.1 eV, is highest (1.25) at −1.15 eV. Within 1.5 eV of the Fermi level it is lowest (0.16) at −0.30 eV."]}, "run_times": {"this_property": ["Our DFT code, r²SCAN single point with density of states (4 atoms, 810 k-points, 4,864-point k-mesh for the density of states): 17 s on 4 vCPUs (AMD EPYC)."]}}